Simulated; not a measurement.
{"formula": "LuTaO4", "space_group": "C2/c", "property": "point defect", "of": {"defect": "Lu on Ta's site"}, "method": {"name": "r²SCAN supercell at one k-point, searched from several starting structures in PBEsol, corrected for its size, and set against HSE06's band edges", "program": "VASP 6.6.1, with our DFT code for the band edges and the permittivity, and pydefect 0.10.1 for the correction", "known_error": "This sort of defect wasn't checked systematically, but donors' levels deeper than 0.1 eV were 0.4 eV from measured ones on average, and anion vacancies' 0.6 eV, and localised holes were up to 0.8 eV too deep; formation energies were 0.5 eV off for Schottky and Frenkel pairs, nearly all in halides, and a like calculation of neutral oxygen vacancies was 0.8 eV off."}, "notes": ["Charges from 0 to −2 were calculated, in a supercell of 60 atoms whose images lie 9.7 Å apart. There, at one mean-value k-point, away from Γ, VASP relaxed nine defect structures with PBEsol, and then, with r²SCAN, the best at each charge that the defect held. A relaxation stops, often at its first step in the second functional, once it is predicted to gain under 4 meV more in the first or 8 meV in the second, and that gain is counted. One that runs out of steps may have up to 50 meV left. The size correction (after Kumagai and Oba) uses a static permittivity of 14 to 29 by axis.", "This Lu has no valence electron left to give once the defect's charge is −2, so at 0 the further holes are on the host's atoms, some of which may have formed a new bond. Only the nearest neighbours are listed, so longer bonds may be left out. In such a compound of Ta, HSE06's gap may be too wide as well as too narrow, and the levels' depths err with it. The edges' error also passes into the formation energies of charged states, and of those with a shallow or localised carrier.", "The remaining notes are on the crystal's structure and ground state.", "In a wide-gap oxide of Ti, V, Nb, Ta, Mo or W, the gap in r²SCAN is typically 0 to 15% below the measured edge of absorption, by our tests."], "caution": "Some of these results are doubtful; see the notes after them.", "structure": {"cell": {"a": 6.918, "b": 10.831, "c": 5.025, "beta": 131.04}, "sites": [["Lu", "4e", 0, 0.1314, 0.25], ["Ta", "4e", 0, 0.6033, 0.25], ["O", "8f", 0.1612, 0.2887, 0.6608], ["O", "8f", 0.246, 0.4684, 0.2173]], "relaxed_in": "r²SCAN", "starting_structure": "a calculated one from the Materials Project"}, "values": {"host_band_gap_eV": 5.72, "stable_charges": [0, -1, -2], "further_charges_may_be_stable": true, "transition_levels": [{"charges": "0/-1", "above_valence_band_eV": null, "below_conduction_band_eV": null}, {"charges": "-1/-2", "above_valence_band_eV": 1.58, "below_conduction_band_eV": 4.14, "kind": "hole localised at the defect"}], "formation_energy_with_fermi_level_at_valence_band_top_eV": {"0": 4.12, "-1": 4.39, "-2": 5.97}, "formation_energy_with_fermi_level_in_mid_gap_eV": 0.25, "growth_for_these_energies": {"favours_the_defect": "most", "chemical_potentials_from_elements_at_0_K_eV": {"Lu": -8.0, "Ta": -8.73}, "in_equilibrium_with": ["O₂ gas at 1000 K and 1 bar", "solid Lu₂O₃ from the Materials Project"]}, "opposite_growth": {"chemical_potentials_from_elements_at_0_K_eV": {"Lu": -3.89, "Ta": -0.11}, "in_equilibrium_with": ["solid Ta₄O₅ (structure by analogy)", "solid Ta₂O₅ (structure by analogy)"], "adds_to_formation_energy_eV": 4.51}, "unpaired_electrons": {"0": 0, "-1": 1, "-2": 0}, "capture_of_a_carrier": {"charge_before": -1, "captures": "electron", "zero_phonon_line_eV": 4.14, "relaxation_energy_eV": 1.04, "mean_phonon_energy_meV": 46, "huang_rhys_factor": 22.7, "classical_barrier_to_nonradiative_capture_eV": 2.29, "emission_peak_if_radiative_eV": 3.09, "emission_width_at_300_K_eV": 0.61}}, "ground_state": {"method": "r²SCAN", "program": "our DFT code", "energy_above_hull_meV_per_atom": 0, "magnetic_order": "none"}, "notes_on_the_results": {"notes": ["Aligned by the mean electrostatic potential, HSE06's valence-band top lies 0.74 eV below r²SCAN's, and its conduction-band bottom 0.37 eV above r²SCAN's, whose gap is 4.60 eV with the supercell's settings. These values leave out spin–orbit coupling, which narrows the ground state's gap by 0.05 eV. Unless it is said below, a deep level stays put while those edges move, so its depth changes by that edge's shift.", "The level (0/−1) isn't settled, since if the localised hole comes out too deep, it comes out too near the valence band. The crossing (0/−2) doesn't depend on that, and lies 0.93 eV above the valence-band top. At the level (−1/−2) the hole is localised on a single O (one with 3 Lu and 1 Ta neighbours). Its energy is taken from the orbital that it empties, in the distorted cell with that orbital filled, since r²SCAN would spread it out, and moves with the valence-band top from r²SCAN to HSE06.", "At a charge of −2, it has 6 O at 2.06 to 2.48 Å, where Ta had 6 O at 1.86 to 2.33 Å. At a charge of 0, it has 6 O at 2.10 to 2.20 Å, where Ta had 6 O at 1.86 to 2.33 Å, and 2 O atoms have moved 1.0 Å off their sites. At a charge of −1 the defect has the localised hole. 68% of its orbital is on one O, with 7% on one Lu and 6% on another O nearby. The first O's 3 bonds to Lu, of 2.06 to 2.18 Å, lengthen by 0.07 Å, and its bond to Ta, of 2.68 Å, lengthens by 0.31 Å. The O moves 0.22 Å relative to those neighbours.", "At a charge of −1 the defect can capture an electron from the conduction-band bottom, which frees 4.14 eV. The atoms then move, by 3.6 amu^½ Å in mass-weighted distance, and give 1.04 eV to phonons, so the emission peaks at 3.09 eV. Of that relaxation, 0.37 eV is the correction for the cell's size, mostly for the ions' polarisation beyond it. The motion and its forces are only those within the cell. By the forces that set off that motion, the phonons' mean energy is 46 meV, and so the Huang–Rhys factor is 23. That makes the band 0.52 eV wide at half its height in the cold, and 0.61 eV at 300 K. The two states' parabolas cross 2.3 eV up, which is the classical barrier to capture without light. Any error in HSE06's gap passes into these energies. Stiff modes rule the phonons' mean energy, so the Huang–Rhys factor is a lower bound. The electron is taken from its band's edge, though by this method it first traps itself in this crystal, by 0.64 eV, which would lower the zero-phonon line by as much. In our tests in GaN, this method's emission peaks were 0.15 to 0.9 eV too low.", "No run was made at a positive charge, since the search stops where PBEsol shows no level of the defect's own for more holes, so such a state isn't ruled out.", "By this method a hole also traps itself in the perfect crystal, by 0.37 eV, so no more than the rest of its depth binds it to the defect.", "These numbers aren't settled, and are only for information. Counted from the valence-band top, the runs put the level (0/−1) at 0.27 eV.", "O₂ is taken as no richer than at 1000 K and 1 bar, and all else is at 0 K. With the Fermi level less than 2.73 eV below the conduction-band bottom its energy is below zero, so it would form until it had pushed the Fermi level back.", "Another form of this crystal is 3 meV per atom lower, so this one may be unstable to a distortion that this supercell can't hold."]}, "run_times": {"this_property": ["Our DFT code, r²SCAN single point (12 atoms, 75 k-points): 8 s on 4 vCPUs (AMD EPYC).", "Our DFT code, HSE06 single point with band energies (12 atoms, 45 k-points, bands at 4 k-points): 45 s on 16 vCPUs (AMD EPYC).", "Our DFT code, r²SCAN single point with band energies (12 atoms, 147 k-points, bands at 4 k-points): 12 s on 4 vCPUs (AMD EPYC).", "Our DFT code, r²SCAN DFPT Γ-point phonons, permittivity and Born charges with their ground state (12 atoms, 75 k-points, further k-points of its own for the field's response): 20 s on 16 vCPUs (AMD EPYC).", "pydefect, finite-size charge corrections, 13 runs: 2 to 4 s each on 4 vCPUs (AMD EPYC), summing to 39 s.", "Its runs, timed or not, include those on the perfect crystal, and any on an element, but not those behind its hull of competing phases."]}}